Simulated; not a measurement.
{"formula": "Y3BiO7", "space_group": "Cmcm", "property": "lattice thermal conductivity", "of": {"temperature_K": 300}, "method": {"name": "the phonons' Boltzmann equation with three-phonon, four-phonon and isotope scattering, and wave-like tunnelling between branches, on forces from r²SCAN", "program": "The DFT code, phono3py 4.13 and FourPhonon 1.3, with our own scripts for the force constants", "known_error": "In our test of r²SCAN near 300 K on 7 crystals with such strongly damped phonons, it was typically a factor of 1.4 from the measured value, and mostly too low."}, "notes": ["The crystal is taken as perfectly ordered, and any mixing of its elements on one kind of site, as in a solid solution, would usually lower the conductivity, and greatly if their masses differ widely.", "The conductivity is a mean over directions, for the perfect lattice as it is at 0 K, whether or not that survives to this temperature.", "The force constants were fitted to the forces in 64 randomly displaced supercells, with Born charges found by perturbation theory with r²SCAN.", "The strongest bonds set the cubic forces' share, which says little of a loosely held atom.", "The carriers' medians are weighted by the heat that each mode carries, and that of the free path needn't be the product of the other two. These medians follow whichever modes still carry the heat, so more scattering can raise them.", "Branches are counted from the lowest at each wavevector.", "The phonons' mesh has 250 wavevectors, and a listed mode's share of the heat is that of all its equivalent wavevectors together. The modes nearest Γ also stand for the longer waves that the mesh misses, so their shares, and those of the lowest frequencies, depend on the mesh. The four-phonon rates are sampled at random, so the lifetime and share of a mode that is scattered mostly that way can be far off.", "Tunnelling between branches is in the conductivity, and is left out of the shares of the heat and of the medians.", "The grains' walls are taken to scatter every phonon. The values by axis within one grain have the bulk crystal's tunnelling.", "An element's sites are numbered in the order in which the structure lists them.", "Wavevectors q are in the reciprocal axes of the conventional cell. After ≡ comes the shortest equivalent one.", "The vibrations are calculated without spin–orbit coupling, which can shift them with such heavy atoms.", "The remaining notes are on the crystal's structure and ground state.", "The gap in r²SCAN is typically 20 to 30% too narrow, by our tests."], "caution": "Some of these results are doubtful; see the notes after them.", "values": {"conductivity_W_per_m_K": 2.7, "conductivity_by_axis_W_per_m_K": {"a": 2.6, "b": 2.1, "c": 3.3}, "isotopically_pure_conductivity_W_per_m_K": 2.7, "conductivity_in_100_nm_grains_W_per_m_K": 2.0, "conductivity_by_axis_within_one_100_nm_grain_W_per_m_K": {"a": 2.0, "b": 1.7, "c": 2.4}, "frequency_below_which_heat_is_carried_in_100_nm_grains_cm-1": {"50%": 66, "90%": 336}, "percent_of_heat_by_the_lowest_three_branches_in_100_nm_grains": 63, "lattice_thermal_diffusivity_mm2_per_s": 1.1, "isochoric_heat_capacity_MJ_per_m3_K": 2.41, "heat_carriers": {"median_free_path_nm": 27, "median_speed_km_per_s": 3.2, "median_lifetime_ps": 7.0, "percent_of_heat_capacity_that_carries_half_the_heat": 0.4}, "frequency_below_which_heat_is_carried_cm-1": {"50%": 56, "90%": 250}, "percent_of_heat_by_frequency_cm-1": {"0 to 50": 43, "50 to 100": 33, "100 to 150": 9, "150 to 200": 3, "200 to 250": 2, "250 to 300": 2, "300 to 350": 1, "350 to 400": 1, "400 to 450": 1, "over 450": 4}, "percent_of_heat_by_branch": {"1": 26, "2": 34, "3": 14, "4": 1, "5": 1, "6": 1, "7 to 66": 24}, "modes_that_carry_the_most_heat": [{"branch": 2, "at": "q = (0, 0, 1/5)", "equivalent_wavevectors": 2, "frequency_cm-1": 32, "speed_km_per_s": 3.5, "lifetime_ps": 49, "percent_of_heat": 6.4}, {"branch": 3, "at": "q = (0, 0, 1/5)", "equivalent_wavevectors": 2, "frequency_cm-1": 56, "speed_km_per_s": 6.2, "lifetime_ps": 14, "percent_of_heat": 5.6}, {"branch": 1, "at": "q = (0, 1/5, 1/5)", "equivalent_wavevectors": 4, "frequency_cm-1": 37, "speed_km_per_s": 3.2, "lifetime_ps": 28, "percent_of_heat": 5.0}, {"branch": 2, "at": "q = (1/5, 0, 0)", "equivalent_wavevectors": 2, "frequency_cm-1": 32, "speed_km_per_s": 3.4, "lifetime_ps": 39, "percent_of_heat": 4.9}, {"branch": 2, "at": "q = (0, 1/5, 1/5)", "equivalent_wavevectors": 4, "frequency_cm-1": 38, "speed_km_per_s": 3.3, "lifetime_ps": 19, "percent_of_heat": 3.5}, {"branch": 2, "at": "q = (0, 1/5, 0)", "equivalent_wavevectors": 2, "frequency_cm-1": 22, "speed_km_per_s": 3.5, "lifetime_ps": 37, "percent_of_heat": 3.0}, {"branch": 1, "at": "q = (1/5, 1/5, 0)", "equivalent_wavevectors": 4, "frequency_cm-1": 39, "speed_km_per_s": 3.3, "lifetime_ps": 17, "percent_of_heat": 3.0}, {"branch": 3, "at": "q = (1/5, 1/5, 0)", "equivalent_wavevectors": 4, "frequency_cm-1": 66, "speed_km_per_s": 5.8, "lifetime_ps": 5.2, "percent_of_heat": 2.9}], "heat_capacity_weighted_anharmonic_linewidth_percent_of_frequency": 6.3, "cubic_forces_at_classical_thermal_displacements_percent_of_harmonic": 14, "four_phonon_percent_of_heat_carrying_phonons_scattering": 19, "tunnelling_percent_of_conductivity": 21}, "structure": {"cell": {"a": 7.518, "b": 10.638, "c": 7.605}, "sites": [["Y", "4a", 0, 0, 0], ["Y", "8g", 0.2339, 0.2644, 0.25], ["Bi", "4b", 0, 0.5, 0], ["O", "4c", 0, 0.1372, 0.25], ["O", "4c", 0, 0.4169, 0.25], ["O", "4c", 0, 0.8689, 0.25], ["O", "16h", 0.2073, 0.3736, 0.53]], "relaxed_in": "r²SCAN", "starting_structure": "a calculated one from the Alexandria database"}, "ground_state": {"method": "r²SCAN", "program": "dft", "energy_above_hull_meV_per_atom": 11, "magnetic_order": "none"}, "notes_on_the_results": {"notes": ["The conductivity would be 37% higher without four-phonon scattering, and unchanged in the relaxation-time approximation.", "Our own correction for the longest sound waves, which phono3py's mesh samples poorly, gives 17% of the conductivity.", "Tunnelling isn't calculated again for the mean values without four-phonon scattering, with one isotope of each element and in grains, but is held at 0.55 W/(m K).", "By the fitted force constants, the lowest optical mode at Γ is 74 cm⁻¹, moving the atoms mostly along a, with 90% of its kinetic energy on Y (76% on Y1 and 15% on Y2); and the lowest mode of the waves that double the cell, at the zone-boundary point q = (1, 0, 0) ≡ (0, 1, 0), is 58 cm⁻¹, with 54% of its kinetic energy on O (44% on O4) and 46% on Y (46% on Y2).", "At 300 K its phonons are strongly damped. Heat then also shifts their frequencies, which is left out, and can change the value by a third or more.", "A separate calculation of its harmonic spectrum, by frozen waves, found no imaginary mode at its own wavevectors.", "The remaining notes are on the crystal's structure and ground state.", "The crystal lies 11 meV per atom above another structure of this formula, one built by analogy with a form of Tb₃SbO₇, in space group P-1."]}, "run_times": {"this_property": ["Drawing of randomly displaced supercells: 2 s on 4 vCPUs (Intel Xeon).", "r²SCAN single point, 68 runs: from 13 s (66 atoms, 2×2×2 k-mesh) to 72 s (110 atoms, 18 k-points) on 16 vCPUs, summing to 29 min.", "r²SCAN DFPT permittivity and Born charges with their ground state (22 atoms, 48 k-points, further k-points of its own for the field's response): 32 s on 16 vCPUs (AMD EPYC).", "phono3py and FourPhonon, phonon Boltzmann transport with three-phonon scattering and randomly sampled four-phonon processes, after a fit of force constants to given forces (22 atoms, 250 three-phonon q-points): 4.3 min on 16 vCPUs (Intel Xeon).", "Together these used 9.1 vCPU-hours."]}}